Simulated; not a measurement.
{"series": "added HX (6.1 per nm², or 1/2 for each (1×1) cell of the unreconstructed face), on 4H-SiC(000-1), with one H on each top C atom", "what_changes": "the halogen X", "about": "These values are gathered from the members' own records, and the series may have further members that aren't given here. A pair of members is compared in the methods that have both. The methods disagree on it if two put it in opposite orders, each by more than any stated margin, and it's otherwise too close to tell if one is within that margin. Signs are counted likewise. A percentage is null where the mean size is within the margin. Agreement between methods doesn't show that they're right.", "quantities": [{"quantity": "the mean energy of HX(g) → HX(surface, split or whole), in eV", "methods_and_checks": ["r²SCAN+rVV10, on the lowest structures that a search on learned potentials and DFT's relaxations found. A mean or a change counts from the starting surface. RPBE, rev-vdW-DF2 and HSE06 are single points on the r²SCAN+rVV10 structures and lattice, and of those only rev-vdW-DF2 has dispersion. The cell keeps the untreated lattice, so a modified layer can be strained. Energies have no zero-point, thermal or spin–orbit terms, and none is a barrier. Against measurements, r²SCAN+rVV10 overbound atoms on metals by a mean 12% of their bonds (28% for halogens), where RPBE erred by 5%, and its shifts of levels were off by 38%. Both missed our marks. No binding energy was checked on a semiconductor."], "members": [{"member": "F", "note": "Back bonds broken in the cell: 6. Added atoms that lie beneath a neighbour: 0. Atoms other than H, N, O, S and halogens that lie over 1.2 Å from the starting places that they best match: 2 Si (up to 3.7 Å; 2 lifted by over 1.5 Å, and at most 3.1). Still whole: 0 of the 6 HF.", "r²SCAN+rVV10": -1.31, "RPBE": -0.84, "rev-vdW-DF2": -1.14, "HSE06": -1.05}, {"member": "Cl", "note": "Back bonds broken in the cell: 6. Added atoms that lie beneath a neighbour: 1. Atoms other than H, N, O, S and halogens that lie over 1.2 Å from the starting places that they best match: 2 Si (up to 3.4 Å; 2 lifted by over 1.5 Å, and at most 2.8). Still whole: 0 of the 6 HCl.", "r²SCAN+rVV10": -0.67, "RPBE": -0.11, "rev-vdW-DF2": -0.57, "HSE06": -0.38}], "agreement": {"margin": 0.03, "all methods": {"on_each_member's_sign": {"agree": 2, "disagree": 0}, "on_each_pair's_order": {"agree": 1, "disagree": 0}}, "RPBE against r²SCAN+rVV10": {"on_each_member's_sign": {"agree": 2, "disagree": 0}, "on_each_pair's_order": {"agree": 1, "disagree": 0}, "mean_difference": 0.515, "mean_absolute_difference_as_percent_of_the_mean_size": 52.0, "mean_absolute_difference_in_changes_between_members_as_percent_of_their_mean_size": 14.1}, "rev-vdW-DF2 against r²SCAN+rVV10": {"on_each_member's_sign": {"agree": 2, "disagree": 0}, "on_each_pair's_order": {"agree": 1, "disagree": 0}, "mean_difference": 0.135, "mean_absolute_difference_as_percent_of_the_mean_size": 13.6, "mean_absolute_difference_in_changes_between_members_as_percent_of_their_mean_size": 10.9}, "HSE06 against r²SCAN+rVV10": {"on_each_member's_sign": {"agree": 2, "disagree": 0}, "on_each_pair's_order": {"agree": 1, "disagree": 0}, "mean_difference": 0.275, "mean_absolute_difference_as_percent_of_the_mean_size": 27.8, "mean_absolute_difference_in_changes_between_members_as_percent_of_their_mean_size": 4.7}}}, {"quantity": "the rise of the vacuum level over the slab's inside, in eV", "methods_and_checks": ["r²SCAN+rVV10, on the lowest structures that a search on learned potentials and DFT's relaxations found. A mean or a change counts from the starting surface. RPBE, rev-vdW-DF2 and HSE06 are single points on the r²SCAN+rVV10 structures and lattice, and of those only rev-vdW-DF2 has dispersion. The cell keeps the untreated lattice, so a modified layer can be strained. Energies have no zero-point, thermal or spin–orbit terms, and none is a barrier. Against measurements, r²SCAN+rVV10 overbound atoms on metals by a mean 12% of their bonds (28% for halogens), where RPBE erred by 5%, and its shifts of levels were off by 38%. Both missed our marks. No binding energy was checked on a semiconductor. A rebuilt layer's shift of levels depends on the structure that its search ended in, which all the methods share. In 76 such layers a second search moved it by a mean 22% (0.24 eV) in r²SCAN+rVV10, and by up to 2 eV, with a change of sign. It moved 78 plain overlayers' shifts by a mean 4%, and seven of those by 0.05 to 0.5 eV."], "members": [{"member": "F", "r²SCAN+rVV10": 1.47, "RPBE": 1.43, "rev-vdW-DF2": 1.42, "HSE06": 1.53}, {"member": "Cl", "r²SCAN+rVV10": 1.45, "RPBE": 1.42, "rev-vdW-DF2": 1.38, "HSE06": 1.49}], "agreement": {"margin": 0.03, "all methods": {"on_each_member's_sign": {"agree": 2, "disagree": 0}, "on_each_pair's_order": {"agree": 0, "disagree": 0, "too_close_to_tell": 1}}, "RPBE against r²SCAN+rVV10": {"on_each_member's_sign": {"agree": 2, "disagree": 0}, "on_each_pair's_order": {"agree": 0, "disagree": 0, "too_close_to_tell": 1}, "mean_difference": -0.035, "mean_absolute_difference_as_percent_of_the_mean_size": 2.4, "mean_absolute_difference_in_changes_between_members_as_percent_of_their_mean_size": null}, "rev-vdW-DF2 against r²SCAN+rVV10": {"on_each_member's_sign": {"agree": 2, "disagree": 0}, "on_each_pair's_order": {"agree": 0, "disagree": 0, "too_close_to_tell": 1}, "mean_difference": -0.06, "mean_absolute_difference_as_percent_of_the_mean_size": 4.1, "mean_absolute_difference_in_changes_between_members_as_percent_of_their_mean_size": null}, "HSE06 against r²SCAN+rVV10": {"on_each_member's_sign": {"agree": 2, "disagree": 0}, "on_each_pair's_order": {"agree": 0, "disagree": 0, "too_close_to_tell": 1}, "mean_difference": 0.05, "mean_absolute_difference_as_percent_of_the_mean_size": 3.4, "mean_absolute_difference_in_changes_between_members_as_percent_of_their_mean_size": null}}}, {"quantity": "the energy to take off SiX₃(g), in eV", "methods_and_checks": ["r²SCAN+rVV10. Each value is one local removal from the lowest structure that a search found, with ligands from within 5 Å. What stays behind was only relaxed, so a value is an upper bound, and can jump by several eV between members with the atom that was within reach and how well its hole heals. All the methods share those structures, so their agreement doesn't make such a jump a trend in etching. None has been checked against a measurement. RPBE, rev-vdW-DF2 and HSE06 are single points on the r²SCAN+rVV10 structures and lattice, and of those only rev-vdW-DF2 has dispersion. The cell keeps the untreated lattice, so a modified layer can be strained. Energies have no zero-point, thermal or spin–orbit terms, and none is a barrier."], "members": [{"member": "F", "note": "Bonds cut: 1 C–Si. It had 3 of its 3 ligands already.", "r²SCAN+rVV10": 3.78, "RPBE": 2.92, "rev-vdW-DF2": 3.68, "HSE06": 3.52}, {"member": "Cl", "note": "Bonds cut: 1 C–Si. It had 3 of its 3 ligands already.", "r²SCAN+rVV10": 2.97, "RPBE": 1.32, "rev-vdW-DF2": 2.94, "HSE06": 2.33}], "agreement": {"margin": 0.03, "all methods": {"on_each_member's_sign": {"agree": 2, "disagree": 0}, "on_each_pair's_order": {"agree": 1, "disagree": 0}}, "RPBE against r²SCAN+rVV10": {"on_each_member's_sign": {"agree": 2, "disagree": 0}, "on_each_pair's_order": {"agree": 1, "disagree": 0}, "mean_difference": -1.25, "mean_absolute_difference_as_percent_of_the_mean_size": 37.2, "mean_absolute_difference_in_changes_between_members_as_percent_of_their_mean_size": 97.5}, "rev-vdW-DF2 against r²SCAN+rVV10": {"on_each_member's_sign": {"agree": 2, "disagree": 0}, "on_each_pair's_order": {"agree": 1, "disagree": 0}, "mean_difference": -0.065, "mean_absolute_difference_as_percent_of_the_mean_size": 1.9, "mean_absolute_difference_in_changes_between_members_as_percent_of_their_mean_size": 8.6}, "HSE06 against r²SCAN+rVV10": {"on_each_member's_sign": {"agree": 2, "disagree": 0}, "on_each_pair's_order": {"agree": 1, "disagree": 0}, "mean_difference": -0.45, "mean_absolute_difference_as_percent_of_the_mean_size": 13.3, "mean_absolute_difference_in_changes_between_members_as_percent_of_their_mean_size": 46.9}}}, {"quantity": "the energy to take off SiX₄(g), in eV", "methods_and_checks": ["r²SCAN+rVV10. Each value is one local removal from the lowest structure that a search found, with ligands from within 5 Å. What stays behind was only relaxed, so a value is an upper bound, and can jump by several eV between members with the atom that was within reach and how well its hole heals. All the methods share those structures, so their agreement doesn't make such a jump a trend in etching. None has been checked against a measurement. RPBE, rev-vdW-DF2 and HSE06 are single points on the r²SCAN+rVV10 structures and lattice, and of those only rev-vdW-DF2 has dispersion. The cell keeps the untreated lattice, so a modified layer can be strained. Energies have no zero-point, thermal or spin–orbit terms, and none is a barrier."], "members": [{"member": "F", "note": "Bonds cut: 1 C–Si and 1 Si–F. It had 3 of its 4 ligands, and took 1 from other atoms.", "r²SCAN+rVV10": 3.11, "RPBE": 2.0, "rev-vdW-DF2": 2.78, "HSE06": 2.64}, {"member": "Cl", "note": "Bonds cut: 1 C–Si and 1 Si–Cl. It had 3 of its 4 ligands, and took 1 from other atoms.", "r²SCAN+rVV10": 2.93, "RPBE": 1.1, "rev-vdW-DF2": 2.91, "HSE06": 2.19}], "agreement": {"margin": 0.03, "all methods": {"on_each_member's_sign": {"agree": 2, "disagree": 0}, "on_each_pair's_order": {"agree": 0, "disagree": 1}}, "RPBE against r²SCAN+rVV10": {"on_each_member's_sign": {"agree": 2, "disagree": 0}, "on_each_pair's_order": {"agree": 1, "disagree": 0}, "mean_difference": -1.47, "mean_absolute_difference_as_percent_of_the_mean_size": 48.7, "mean_absolute_difference_in_changes_between_members_as_percent_of_their_mean_size": 400.0}, "rev-vdW-DF2 against r²SCAN+rVV10": {"on_each_member's_sign": {"agree": 2, "disagree": 0}, "on_each_pair's_order": {"agree": 0, "disagree": 1}, "mean_difference": -0.175, "mean_absolute_difference_as_percent_of_the_mean_size": 5.8, "mean_absolute_difference_in_changes_between_members_as_percent_of_their_mean_size": 172.2}, "HSE06 against r²SCAN+rVV10": {"on_each_member's_sign": {"agree": 2, "disagree": 0}, "on_each_pair's_order": {"agree": 1, "disagree": 0}, "mean_difference": -0.605, "mean_absolute_difference_as_percent_of_the_mean_size": 20.0, "mean_absolute_difference_in_changes_between_members_as_percent_of_their_mean_size": 150.0}}}, {"quantity": "the energy to take off CX₄(g), in eV", "methods_and_checks": ["r²SCAN+rVV10. Each value is one local removal from the lowest structure that a search found, with ligands from within 5 Å. What stays behind was only relaxed, so a value is an upper bound, and can jump by several eV between members with the atom that was within reach and how well its hole heals. All the methods share those structures, so their agreement doesn't make such a jump a trend in etching. None has been checked against a measurement. RPBE, rev-vdW-DF2 and HSE06 are single points on the r²SCAN+rVV10 structures and lattice, and of those only rev-vdW-DF2 has dispersion. The cell keeps the untreated lattice, so a modified layer can be strained. Energies have no zero-point, thermal or spin–orbit terms, and none is a barrier."], "members": [{"member": "F", "note": "Bonds cut: 2 C–Si, 2 C–H and 4 Si–F. It had none of its 4 ligands, and took 4 from other atoms.", "r²SCAN+rVV10": 10.39, "RPBE": 8.85, "rev-vdW-DF2": 9.6, "HSE06": 9.66}, {"member": "Cl", "note": "Bonds cut: 3 C–Si, 1 C–H and 4 Si–Cl. It had none of its 4 ligands, and took 4 from other atoms. With the rest in its lowest known form it would be 10.35 eV in r²SCAN+rVV10.", "r²SCAN+rVV10": 10.46, "RPBE": 8.25, "rev-vdW-DF2": 9.76, "HSE06": 9.55}], "agreement": {"margin": 0.03, "all methods": {"on_each_member's_sign": {"agree": 2, "disagree": 0}, "on_each_pair's_order": {"agree": 0, "disagree": 1}}, "RPBE against r²SCAN+rVV10": {"on_each_member's_sign": {"agree": 2, "disagree": 0}, "on_each_pair's_order": {"agree": 0, "disagree": 1}, "mean_difference": -1.88, "mean_absolute_difference_as_percent_of_the_mean_size": 18.0, "mean_absolute_difference_in_changes_between_members_as_percent_of_their_mean_size": 957.1}, "rev-vdW-DF2 against r²SCAN+rVV10": {"on_each_member's_sign": {"agree": 2, "disagree": 0}, "on_each_pair's_order": {"agree": 1, "disagree": 0}, "mean_difference": -0.745, "mean_absolute_difference_as_percent_of_the_mean_size": 7.1, "mean_absolute_difference_in_changes_between_members_as_percent_of_their_mean_size": 128.6}, "HSE06 against r²SCAN+rVV10": {"on_each_member's_sign": {"agree": 2, "disagree": 0}, "on_each_pair's_order": {"agree": 0, "disagree": 1}, "mean_difference": -0.82, "mean_absolute_difference_as_percent_of_the_mean_size": 7.9, "mean_absolute_difference_in_changes_between_members_as_percent_of_their_mean_size": 257.1}}}]}